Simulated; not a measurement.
{"formula": "Au4InBi2Sb", "space_group": "I4/mmm", "property": "relaxed structure and formation energy", "method": {"name": "r²SCAN+rVV10", "program": "dft"}, "notes": ["The values with spin–orbit coupling rest on a further run, with no atom moved. All the others leave it out. In our tests on four compounds of Pb, formation energies lay 0.12 eV per atom below measured enthalpies on average without the coupling, and 0.03 below with it.", "The hull is built from a list of measured and predicted phases of these elements, in the same method. Most of those were relaxed by a learned potential and then loosely by DFT, which in a few left the potential's cell as it was.", "In our tests the cohesive energies of 22 transition metals missed by 0.4 eV per atom on average, and a compound carries its elements' errors in proportion.", "Without spin–orbit coupling, which lowers free atoms of Tl, Pb, Bi and Po, the cohesive energy is too high.", "The states at the Fermi level are averaged over about 0.1 eV.", "A label such as Au1 counts that element's sites, in the structure's order.", "Our list of phases has no other structure of this formula, so none was compared."], "values": {"formation_energy_eV_per_atom": -0.022, "energy_above_hull_meV_per_atom": 63, "cohesive_energy_eV_per_atom": 3.25, "band_gap_eV": 0.0, "states_at_fermi_level_per_eV_per_atom": 0.46, "unenhanced_sommerfeld_coefficient_mJ_per_K2_per_mol_of_atoms": 1.09, "density_g_per_cm3": 12.53, "volume_Å3_per_atom": 23.89, "magnetic_order": "none", "formation_energy_with_spin_orbit_eV_per_atom": 0.012, "band_gap_with_spin_orbit_eV": 0.0, "states_at_fermi_level_with_spin_orbit_per_eV_per_atom": 0.44, "dimensions_of_bonding": 3, "is_polar": false, "nearest_neighbours_Å": {"Au–In": 2.82, "Au–Bi": 2.87, "Au–Sb": 2.88}, "neighbours": {"Au1": "2 Bi at 2.87 Å, 2 In at 2.88 Å and 2 Sb at 2.88 Å", "Au2": "1 In at 2.82 Å, 4 Bi at 2.88 Å and 1 Sb at 2.93 Å", "In": "6 Au (2 at 2.82 and 4 at 2.88 Å) [octahedron]", "Bi": "6 Au (2 at 2.87 and 4 at 2.88 Å) [octahedron]", "Sb": "6 Au (4 at 2.88 and 2 at 2.93 Å) [octahedron]"}, "lowest_mixture_of_other_formulas": [{"formula": "Au3In", "space_group": "Pmmn", "share_of_atoms": 0.5, "formation_energy_eV_per_atom": -0.146, "structure_is_from": "the Materials Project"}, {"formula": "AuBiSb", "space_group": "P2_13", "share_of_atoms": 0.375, "formation_energy_eV_per_atom": -0.033, "structure_is_from": "Alexandria"}, {"formula": "Bi", "share_of_atoms": 0.125}], "energy_above_that_mixture_meV_per_atom": 63}, "structure": {"cell": {"a": 5.766, "c": 11.496}, "sites": [["Au", "4c", 0, 0.5, 0], ["Au", "4e", 0, 0, 0.2454], ["In", "2a", 0, 0, 0], ["Bi", "4d", 0, 0.5, 0.25], ["Sb", "2b", 0, 0, 0.5]], "relaxed_in": "r²SCAN+rVV10", "before_relaxation": {"source": "a calculated one from the Alexandria database", "space_group": "Fmmm", "cell": {"a": 7.984, "b": 8.651, "c": 11.596}, "sites": [["Au", "8e", 0.25, 0.25, 0], ["Au", "8i", 0, 0, 0.2469], ["In", "4a", 0, 0, 0], ["Bi", "8f", 0.25, 0.25, 0.25], ["Sb", "4b", 0, 0, 0.5]]}}, "notes_on_the_results": {"notes": ["DFT reaches this structure both by itself and after a learned potential has taken the relaxation's first steps. No distortion of lower symmetry was looked for, except any that an order of spins or orbitals brings, so the crystal may be unstable against one.", "The crystal's relaxation began in space group Fmmm with 8 atoms in the primitive cell, and ended within 0.03 Å of the higher symmetry of space group I4/mmm.", "The formation energy is relative to fcc Au, fcc In, rhombohedral Bi and rhombohedral Sb.", "No lower state came from starting with parallel or opposed spins."], "on_the_method": {"known_error": "On compounds with a large volume per atom in our tests, it missed measured formation enthalpies by 0.06 eV per atom and volumes by 1.7% on average. Its competing phases and elements may have used any of our builds. Put on one zero, their energies agreed within 0.13 meV per atom in nine of ten, but about one magnetic run in fifty ended in another state."}}, "run_times": {"relaxation_and_ground_state": ["The learned potential PET-MAD, first guess at the structure, which DFT may not use (8 atoms): 24 s on 4 vCPUs (AMD EPYC).", "r²SCAN+rVV10 single point, 16 runs (8 atoms): from 8 s (180 k-points, light settings) to 26 s (180 k-points, spin-polarised, light settings) on 4 vCPUs (AMD EPYC), summing to 4.2 min.", "r²SCAN+rVV10 single point, 10 runs: from 5 s (8 atoms, 576 k-points) to 16 s (16 atoms, 108 k-points, spin-polarised, light settings) on 16 vCPUs (AMD EPYC), summing to 2.3 min.", "r²SCAN+rVV10 relaxation, 4 runs (8 atoms): from 18 s (576 k-points, 6 steps) to 26 s (200 k-points, 15 steps) on 16 vCPUs (AMD EPYC), summing to 86 s.", "r²SCAN+rVV10 relaxation (8 atoms, 75 k-points, 4 steps): 16 s on 4 vCPUs (AMD EPYC).", "r²SCAN+rVV10 single point with band energies (8 atoms, 245 k-points, bands at 183 k-points): 15 s on 16 vCPUs (AMD EPYC).", "r²SCAN+rVV10 single point with density of states (8 atoms, 5×5×5 k-mesh, 10×10×10 k-mesh for the density of states): 11 s on 16 vCPUs (AMD EPYC).", "r²SCAN+rVV10+SOC single point with density of states (8 atoms, 5×5×5 k-mesh, 10×10×10 k-mesh for the density of states): 17 s on 16 vCPUs (AMD EPYC).", "Together these used 90 vCPU-minutes."]}}